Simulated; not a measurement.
{"formula": "Sc3TaO7", "space_group": "Cmcm", "property": "large polarons", "method": {"name": "r²SCAN, by Fröhlich's model and Feynman's solution of it, from the band masses, the Born charges and the vibrations at Γ", "program": "dft", "known_error": "In our tests on six simple semiconductors and halides, the electrons' coupling lay within 20% of the value that follows from measurements in five (listed by Devreese, arXiv:cond-mat/0004497) and was half of it in CuCl (whose measured phonon we took from memory), and holes, edges of d or f bands and compounds of Pb, Bi or Po weren't tested."}, "notes": ["The values leave out spin–orbit coupling.", "The remaining notes are on the crystal's structure and ground state.", "In a wide-gap oxide of Ti, V, Nb, Ta, Mo or W, the gap in r²SCAN is typically 0 to 15% below the measured edge of absorption, by our tests."], "caution": "Some of these results are doubtful; see the notes after them.", "values": {"electron_frohlich_coupling": null, "electron_polaron_binding_meV": null, "electron_polaron_mass_m_e": null, "hole_frohlich_coupling": null, "hole_polaron_binding_meV": null, "hole_polaron_mass_m_e": null, "mean_longitudinal_polar_phonon_meV": null}, "structure": {"cell": {"a": 7.063, "b": 9.992, "c": 7.141}, "sites": [["Sc", "4a", 0, 0, 0], ["Sc", "8g", 0.2309, 0.2644, 0.25], ["Ta", "4b", 0, 0.5, 0], ["O", "4c", 0, 0.1425, 0.25], ["O", "4c", 0, 0.4186, 0.25], ["O", "4c", 0, 0.8724, 0.25], ["O", "16h", 0.2055, 0.3725, 0.5392]], "relaxed_in": "r²SCAN", "starting_structure": "a guess, made by putting other elements into another crystal's structure, and relaxing or resizing it with learned potentials"}, "ground_state": {"method": "r²SCAN", "program": "dft", "energy_above_hull_meV_per_atom": 108, "magnetic_order": "none"}, "notes_on_the_results": {"notes": ["A vibration at Γ is imaginary, at 155i cm⁻¹, so the crystal would distort. That vibration's kinetic energy is 72% Sc and 26% O. The model can't be solved with that vibration. ε∞, which doesn't depend on the vibrations, is 4.85.", "The remaining notes are on the crystal's structure and ground state.", "Another structure of this formula, one built by analogy with a form of Y₃TaO₇, in space group C222_1, lies 13 meV per atom below the crystal."]}, "run_times": {"this_property": ["r²SCAN DFPT Γ-point phonons, permittivity and Born charges with their ground state (22 atoms, 48 k-points, further k-points of its own for the field's response): 36 s on 16 vCPUs (AMD EPYC).", "r²SCAN single point with band energies (22 atoms, 48 k-points, bands at 56 k-points): 8 s on 16 vCPUs (AMD EPYC).", "r²SCAN single point with band energies, 3 runs (22 atoms, 48 k-points, bands at 4 k-points): 7 s each on 4 vCPUs (AMD EPYC), summing to 21 s.", "Together these used 13 vCPU-minutes."]}}